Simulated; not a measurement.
{"material": "amorphous Zr₉₅Ti₅ oxide", "nominal_atomic_percent": {"O": 66.67, "Ti": 1.67, "Zr": 31.67}, "how_its_cells_were_made": "The learned potential PET-MAD-S 1.6 cooled 6 melts of about 99 atoms (starting temperature 3500 to 3800 K) at 78 to 240 K/ps, with its pressure corrected to DFT's, to 45% of their starting temperature, and then to 300 K in a few ps. VASP, in r²SCAN+rVV10 without spin, then relaxed each glass's atoms and volume at 0 K. Springs kept the hot anions from pairing. So fast a quench leaves more disorder than a real glass has, and the composition may really crystallise or unmix.", "cell": "Number 2 of 6. One cell's values scatter about the glass's.", "atoms_in_the_cell": {"O": 66, "Ti": 1, "Zr": 32}, "structure": {"method": "A learned potential's quench, last relaxed in r²SCAN+rVV10 by our DFT code.", "cubic_cell_side_angstrom": 10.496, "positions_angstrom": {"O": [[6.36, 3.28, 6.41], [7.39, 5.25, 1.43], [5.34, 2.77, 1.12], [4.94, 0.67, 4.55], [10.38, 5.92, 7.95], [0.22, 2.86, 2.59], [9.89, 3.63, 9.49], [1.4, 7.92, 7.02], [10.13, 10.43, 7.04], [3.0, 2.98, 2.38], [2.06, 5.04, 7.21], [8.7, 2.57, 4.25], [7.82, 6.02, 3.91], [1.76, 1.17, 10.14], [3.5, 3.39, 9.1], [6.2, 0.83, 6.95], [3.86, 1.99, 6.78], [2.08, 0.05, 6.87], [5.15, 6.0, 3.78], [3.26, 0.43, 1.88], [7.78, 9.11, 6.98], [6.68, 3.73, 3.63], [4.77, 1.04, 9.61], [6.55, 7.85, 0.47], [7.3, 2.09, 9.12], [2.88, 5.6, 2.33], [2.01, 8.03, 2.06], [10.43, 4.51, 5.01], [7.26, 10.1, 9.54], [4.49, 3.58, 4.54], [4.52, 8.05, 2.42], [4.34, 6.73, 9.3], [8.01, 0.25, 5.0], [8.16, 5.74, 9.28], [0.24, 0.9, 4.61], [4.51, 9.26, 7.82], [9.7, 9.21, 3.85], [8.05, 5.13, 6.7], [10.39, 5.62, 2.56], [1.54, 3.52, 0.35], [5.76, 10.23, 1.02], [2.51, 10.12, 4.43], [3.53, 8.84, 0.08], [8.51, 2.64, 1.35], [6.44, 7.5, 8.51], [9.26, 8.23, 8.96], [5.0, 5.72, 1.13], [6.11, 4.24, 8.88], [8.82, 2.33, 7.01], [8.55, 7.7, 1.97], [6.83, 1.07, 2.88], [0.58, 0.48, 1.97], [1.88, 2.85, 4.77], [1.02, 2.53, 7.58], [9.8, 0.89, 9.37], [4.03, 8.22, 5.47], [1.4, 9.5, 9.16], [1.19, 7.63, 4.43], [8.56, 0.08, 1.28], [9.5, 7.48, 5.89], [1.7, 6.23, 10.0], [0.08, 8.5, 0.64], [2.4, 5.49, 4.78], [6.63, 8.77, 3.55], [6.59, 7.14, 6.0], [4.66, 5.37, 6.54]], "Ti": [[0.9, 0.68, 8.29]], "Zr": [[3.98, 10.45, 6.24], [6.39, 5.09, 5.32], [8.18, 0.44, 7.81], [0.72, 6.17, 6.01], [8.14, 3.88, 8.32], [0.84, 9.45, 5.58], [8.49, 8.84, 0.29], [4.85, 7.27, 7.17], [1.26, 4.34, 8.95], [3.34, 6.85, 0.64], [1.46, 4.38, 3.19], [6.89, 1.39, 0.63], [6.65, 1.83, 4.96], [3.25, 3.81, 6.07], [1.96, 1.27, 3.32], [8.55, 4.34, 2.81], [3.24, 7.23, 3.84], [7.97, 8.66, 5.06], [6.54, 6.96, 2.46], [1.81, 9.78, 0.69], [5.36, 9.22, 9.68], [10.48, 7.66, 2.6], [10.34, 2.59, 5.7], [10.39, 2.25, 0.47], [5.32, 2.42, 8.19], [5.13, 10.05, 2.84], [9.05, 0.77, 3.2], [6.26, 5.9, 9.98], [0.68, 7.65, 8.92], [3.39, 2.31, 0.28], [4.81, 4.14, 2.64], [8.24, 7.01, 7.58]]}}, "density": {"method": "The volume that VASP's r²SCAN+rVV10 gave after the learned potential's quench.", "known_error": "It was 4% from the measured density (root mean square) in 45 oxide glasses and dense films.", "g_per_cm3": 5.78}, "thermal_conductivity": {"method": "Calculated by the harmonic theory of Allen and Feldman, in r²SCAN+rVV10 without spin, by our plane-wave PAW DFT code. That relaxed the cell's atoms again at its volume, to 0.003 eV/Å, and found its force constants by perturbation theory, at 500 eV and Γ. They were interpolated to 4×4×4 wavevectors, with the long-ranged forces of the Born charges. A mode's diffusivity sums its couplings to the others by the heat flux, and we gave that sum's delta function a Gaussian's standard deviation of 1.2 meV, which is four spacings of the lower half of the modes. The modes have Bose–Einstein statistics, and the structure is frozen at every temperature. Anharmonicity, the long free paths of sound waves, any electrons' heat and a film's interfaces are left out.", "known_error": "It usually reads low, and it failed its check on films. For about 55 bulk oxide glasses at room temperature, it gave a median 0.8 of the measured value, and 0.65 to 1.1 for eight in ten. About a quarter of those were measured as diffusivities, which we multiplied by our own heat capacities. For 19 oxide and nitride films the median was 0.8 too, but that range was 0.5 to 1.6, and it predicted the changes between one laboratory's films no better than assuming none. In–Zn and In–Ga–Zn oxides read 0.45 to 0.75, and no oxide of Hf or Zr could be checked. Other temperatures are nearly unchecked, and the cold values can be much lower still, as Si₃N₄'s was at 100 K.", "cautions": ["Some of these results are doubtful; see the notes after them."], "at_300_k_w_per_m_k": 1.15, "along_x_y_and_z_at_300_k_w_per_m_k": [1.12, 1.14, 1.2], "by_temperature_w_per_m_k": {"100 K": 0.527, "150 K": 0.773, "200 K": 0.948, "250 K": 1.07, "300 K": 1.15, "400 K": 1.26, "500 K": 1.31, "600 K": 1.34}, "notes_on_the_results": {"cautions": ["In this cell, the Bragg reflections are near or over our limit for a glass, so there may be some crystalline order."]}}, "dielectric_response": {"method": "Perturbation theory in r²SCAN+rVV10 by our DFT code, on a shifted 2×2×2 mesh, with the ions' part from the harmonic modes at Γ. One soft mode can dominate that part in a cell.", "known_error": "These weren't themselves checked against measurements. In 356 oxide cells both constants were a median 2% above those of a method in VASP, whose static constant erred by about 25% against measured oxides. That one was 1.6 to 1.8 times too high for five of nine films with much La or Zr, and only 0.4 to 0.6 of the four highest measured constants, those of Nb₂O₅, SrTa₂O₆, LaLuO₃ and a bismuth borate.", "electronic_dielectric_constant": 5.05, "static_dielectric_constant": 29.3, "mean_born_charges_e": {"O": -2.62, "Ti": 5.22, "Zr": 5.24}}, "notes_on_the_results": {"remarks": ["1 of the 6 melts showed Bragg peaks at first, and ended amorphous only when cooled again, faster."]}, "run_times": ["r²SCAN+rVV10 relaxation, perturbation theory with a field and Allen–Feldman sums in our DFT code (99 atoms): 518 s on 16 vCPUs (AMD EPYC)."]}